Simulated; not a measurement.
{"formula": "CaSb2F12", "space_group": "P-1", "property": "spin–orbit splittings at the band edges", "method": {"name": "r²SCAN with spin–orbit coupling", "program": "dft", "known_error": "In our tests on 11 semiconductors with no atom heavier than tellurium, r²SCAN's split-off energies were typically 5% under the measured ones (in Carrier and Wei, arXiv:cond-mat/0403409), while its gaps are usually too narrow, and its spin splittings have had only one test against measurement (Sakano et al., arXiv:1205.3005)."}, "notes": ["The bands, and so the gap, were made self-consistent with spin–orbit coupling, with no atom moved.", "The crystal has an inversion, which with time reversal keeps every level twofold, so no band's spins are split.", "Coordinates of k are in the reciprocal axes of the conventional cell.", "The remaining notes are on the crystal's structure and ground state.", "The gap of a halide in r²SCAN+rVV10 is typically 25 to 35% too narrow, by our tests."], "structure": {"cell": {"a": 5.076, "b": 5.645, "c": 8.608, "alpha": 105.23, "beta": 90.65, "gamma": 115.41}, "sites": [["Ca", "1a", 0, 0, 0], ["Sb", "2i", 0.2349, 0.4784, 0.7255], ["F", "2i", 0.1685, 0.741, 0.2862], ["F", "2i", 0.1938, 0.7225, 0.629], ["F", "2i", 0.2155, 0.7169, 0.9308], ["F", "2i", 0.2929, 0.2723, 0.8587], ["F", "2i", 0.2928, 0.2584, 0.5413], ["F", "2i", 0.3472, 0.2907, 0.216]], "relaxed_in": "r²SCAN+rVV10", "starting_structure": "a guess, made by putting other elements into another crystal's structure, and relaxing or resizing it with learned potentials"}, "values": {"r²SCAN_gap_without_the_coupling_eV": 5.97, "r²SCAN_gap_with_the_coupling_eV": 5.98, "valence_top_at": "near k = (0.33, −0.25, 0)", "conduction_bottom_at": "Γ", "valence_spin_splitting_meV": 0, "valence_spin_splitting_coefficient_α_eV_Å": 0, "conduction_spin_splitting_meV": 0, "conduction_spin_splitting_coefficient_α_eV_Å": 0}, "ground_state": {"method": "r²SCAN+rVV10", "program": "dft", "energy_above_hull_meV_per_atom": 0, "magnetic_order": "none"}, "notes_on_the_results": {"notes": ["Without the coupling, neither edge is a threefold level that lies clear of the other bands, so no split-off energy is given."]}, "run_times": {"this_property": ["r²SCAN single point (15 atoms, 48 k-points): 8 s on 4 vCPUs (AMD EPYC).", "r²SCAN single point (15 atoms, 210 k-points): 10 s on 16 vCPUs (AMD EPYC).", "r²SCAN single point with band energies, 2 runs (15 atoms, 48 k-points): 8 s (bands at 44 k-points) and 14 s (bands at 190 k-points) on 16 vCPUs (AMD EPYC).", "r²SCAN+SOC single point with band energies (15 atoms, 48 k-points, with a search for the band edges over many further k-points): 15 s on 16 vCPUs (AMD EPYC).", "Together these used 13 vCPU-minutes."]}}